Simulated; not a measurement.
{"fragment": "CH3", "formula": "CH3", "covered_by": "O*, 10 in the cell, or 9.7 a nm²", "face": "Ir(111)", "about": "Part of a network of reactions for the thermal atomic layer deposition of Ir on itself. The slab was cut from the crystal at rev-vdW-DF2's lattice (a = 3.859 Å), and is 11.1 Å thick, with its lowest 67% of atoms held. In rev-vdW-DF2's tests of this slab with Cl, CO and an adatom, a finer k-mesh than the energies' moved an energy of adsorption by up to 0.02 eV (1.0%), a wider cell (where the site was the same) by 0.05 eV (2.3%), and more held layers by 0.06 eV (2.9%), where the percentages are of those energies' mean size.", "method": "Plane-wave PAW DFT in our DFT code. rev-vdW-DF2 made the structures and vibrations, from starts that learned potentials proposed, and r²SCAN+rVV10, optB88-vdW and RPBE are single points on those structures. optB88-vdW is close kin to rev-vdW-DF2, so their agreement shows little. RPBE has no dispersion, so it binds large fragments too weakly, to the slab and to each other. A star marks what is adsorbed. Energies are electronic, with no zero-point energy unless they say so. PET-MAD ran with D3 dispersion. The slab is Ir96, with its lowest 64 atoms held, in a cell of 1.03 nm² by 27.5 Å, with a dipole correction. Its k-mesh is 2×2 shifted for structures and 3×3 shifted for energies, which are extrapolated from a Gaussian smearing of 0.2 eV. Each energy had a search for lower electronic states. rev-vdW-DF2's also tested for a magnet, and the other methods have spin only where it found one. In a bond or a structure the slab's atoms are marked (s) and the layer's (l), and z is from the slab's highest atom under the layer alone. Atoms count as bonded within 1.22 times the sum of their covalent radii plus 0.1 Å, and hollows of different stacking aren't told apart. Wavenumbers are with the slab held still, so by the reduced mass the stretch of a bond to one of its atoms is too low, by up to about half where that atom is much the lighter. The layer is held still too, so the stretch of a heavy atom's bond to one of its light atoms can be several times too low. The layer's copies are spectators, and whatever the equation names is added to them. Every structure has that same count, which stay whole on the slab but are arranged anew, and its energy is taken against the layer alone, as its own search arranged it, which needn't be the lowest way. What is added can squeeze the spectators into the rest of a small cell, which can cost more than on a wide face at this coverage. Only a metal atom that is added, bare or in a complex, may bond to spectators, and not if one of its ligands is their like. Any other bond to one counts as another species, and so as another step. Whether such a layer would form, or last at a process's temperature, isn't tested here.", "the_layer_alone_in_rev-vdW-DF2": {"copies_by_their_bonds": {"O to 3 Ir": 10}}, "known_errors": ["Against 9 binding energies of H, O and small molecules on Ru, Rh and Ir, derived from measurements, the mean absolute error was 0.33 eV (29% of the mean size) in rev-vdW-DF2, 0.49 (43%) in r²SCAN+rVV10, 0.33 (29%) in optB88-vdW and 0.29 (25%) in RPBE. In rev-vdW-DF2, all of them were too strong. RPBE's error is mostly that of NH₃ and two alkanes, which it binds too weakly or not at all. In rev-vdW-DF2, 7 differences between them of over 0.2 eV (0.61 on average) were 25% off, and 100% had the right sign. So rev-vdW-DF2 missed our pass mark (0.2 eV and 25%, with differences under 50% off and 85% right in sign). Trends between faces are barely tested. No measured case had a halogen, a precursor or a large ligand, or was on Mo or a compound.", "That check is of clean faces. Among spectators only two values were checked, water's binding among O on Ru and CO's barrier to burning among O on Rh (with 0.44 of a layer, against the measured 0.5), and the mean absolute error was 0.18 eV (20% of the mean size) in rev-vdW-DF2, 0.33 (37%) in r²SCAN+rVV10, 0.18 (21%) in optB88-vdW and 0.27 (30%) in RPBE. These are too few for a pass.", "A lower arrangement may exist. A fragment that is no step's reactant has seldom had such a start.", "Of 161 random states and tops on covered faces, a search twice as long from another seed found one lower by over 0.1 eV for 29 (18%), by 1.12 eV at most, and only a higher one for 25. It found one for 1 of the 2 that had none.", "In 14 random cases with no spin in the narrower cells, VASP's r²SCAN+rVV10 gave the saddles' heights over their two ends within 0.008 eV of this program's on average (1.0% of their mean size), and 0.04 eV at worst."], "search": "The learned potential PET-MAD relaxed 72 starts, and then 32 changes to the lowest. Some were set aside, as it bonded to a spectator (9 starts). Another learned potential relaxed the lowest again. DFT relaxed 4 of the proposed structures.", "reaction": "CH3(g) → CH3*", "its_energy_eV": {"covered": {"rev-vdW-DF2": -1.91, "r²SCAN+rVV10": -1.89, "optB88-vdW": -1.86, "RPBE": -1.23, "range": "0.68 eV, 39% of their mean size (0.05 eV without RPBE)", "signs": "agree"}, "clean": {"rev-vdW-DF2": -2.22, "r²SCAN+rVV10": -2.16, "optB88-vdW": -2.19, "RPBE": -1.69}}, "rise_from_the_clean_face_eV": {"rev-vdW-DF2": 0.31, "r²SCAN+rVV10": 0.27, "optB88-vdW": 0.34, "RPBE": 0.46, "range": "0.19 eV, 55% of their mean size (0.07 eV without RPBE)", "signs": "agree"}, "in_rev-vdW-DF2": {"bonded": "C to 1 Ir", "bonded_on_the_clean_face": "C to 1 Ir", "bonds_to_the_slab_Å": {"C1–Ir(s)": [2.12]}, "own_bonds_Å": {"C1–H2": 1.1, "C1–H3": 1.1, "C1–H4": 1.1}, "bader_charge_e": -0.03, "bader_charges_e": {"C1": -0.16, "H2": 0.04, "H3": 0.04, "H4": 0.04}, "work_function_eV": {"the_layer_alone": 6.36, "with_it": 6.19}, "wavenumbers_cm-1": "83 191 196 478 791 797 1204 1392 1393 2949 3046 3046", "to_the_nearest_spectators_Å": ["H2–O(l) 2.35", "H4–O(l) 2.37", "H3–O(l) 2.37"], "structure_Å": "C1 0.00 0.00 2.09; H2 -0.02 -1.04 2.45; H3 0.91 0.50 2.44; H4 -0.88 0.54 2.45; Ir(s) -0.02 -0.02 -0.04; O(l) 0.07 -3.05 1.25; O(l) -2.65 1.58 1.25; O(l) 2.66 1.50 1.19"}, "run_times": ["a search for a fragment's layers with the learned potential PET-MAD (114 atoms): 1,346 s on 16 vCPUs (AMD EPYC).", "anneals by molecular dynamics, and relaxations with a learned potential, and not DFT (106 atoms): 139 s on one shared H100.", "relaxations with a learned potential, and not DFT, 2 runs (106 to 110 atoms): 1 s each on one shared H100.", "rev-vdW-DF2 relaxation of a slab in our DFT code, 9 runs (106 to 110 atoms): 68 to 263 s each on 16 vCPUs (AMD EPYC, Intel Xeon).", "rev-vdW-DF2 single point on a slab in our DFT code, with a search for lower electronic states, 3 runs (106 to 110 atoms): 48 to 1,114 s each on 16 vCPUs (AMD EPYC, Intel Xeon).", "a search for a fragment's poses with the learned potential PET-MAD (100 atoms): 99 s on 16 vCPUs (AMD EPYC).", "a search for a fragment's poses among spectators with the learned potential PET-MAD (110 atoms): 469 s on 16 vCPUs (Intel Xeon).", "r²SCAN+rVV10 single point on a slab in our DFT code, with a search for lower electronic states, 2 runs (106 to 110 atoms): 225 to 448 s each on 16 vCPUs (AMD EPYC, Intel Xeon).", "optB88-vdW single point on a slab in our DFT code, with a search for lower electronic states, 2 runs (106 to 110 atoms): 71 to 80 s each on 16 vCPUs (AMD EPYC).", "RPBE single point on a slab in our DFT code, with a search for lower electronic states, 2 runs (106 to 110 atoms): 48 to 298 s each on 16 vCPUs (AMD EPYC, Intel Xeon).", "rev-vdW-DF2 force constants of an adsorbate by finite differences in our DFT code (110 atoms): 660 s on 16 vCPUs (AMD EPYC)."]}